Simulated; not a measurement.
{"property": "capture of carriers at a defect's level", "host": "bixbyite Sc₂O₃", "formula": "Sc2O3", "space_group": "Ia-3", "defect": "Mg on a site of Sc", "symbol": "Mg_Sc", "level": "(+1/0)", "lies_on": "site 2 of Sc's 2 kinds (6 O at a mean 2.12 Å in the crystal)", "series": ["Capture at the levels of Mg_Sc in bixbyite Sc₂O₃", "Capture at the (+1/0) level of Mg_Sc in bixbyite Sc₂O₃, alone and with a neighbouring defect", "Capture at the (+1/0) level of defects on a site of Sc in bixbyite Sc₂O₃", "Capture at the (+1/0) level of Mg on a cation's site, in several hosts"], "method": "Every value is calculated by DFT, and not measured, in our plane-wave PAW DFT code. Each is under its method's name: the screened hybrid HSE06; DD-r²SCAN, which is r²SCAN with a share of 1/ε∞ = 0.235 of unscreened exact exchange; the middle-range hybrid HISS; or plain r²SCAN, whose gap is too narrow. The cell has 160 sites, on r²SCAN's lattice, with one mean-value k-point and smooth cutoffs centred on 510 eV (HSE06 and HISS) and 540 eV (DD-r²SCAN and r²SCAN). Each charge's start came from a search of many sites, shapes and spins in r²SCAN and HSE06, on an earlier build. HSE06 relaxed those starts. To find two states that a downhill path joins, one charge's structure is then given the other charge and relaxed. Each method relaxed both states at those spins, and followed each along the line through the minima, with closed shells kept unpolarised. Lower electronic states were searched for at both minima's structures, and not at the other points. The points take a looser SCF tolerance than the default, which moved a test's energy by under 0.2 meV. Where the carrier leaves its orbital on the defect, the difference of the two curves is extended as a straight line. Levels have Kumagai and Oba's correction (Phys. Rev. B 89, 195205), and count from that method's own band edges. The ions beyond the cell are added, as a second vibration that a point charge displaces, to the relaxation energies, Huang–Rhys factors, light, barriers and cross-sections. Cross-sections follow Alkauskas, Yan and Van de Walle (Phys. Rev. B 90, 075202), on each method's anharmonic curves. All take HSE06's electron–phonon coupling with the bands within 26 meV of the edge, uncorrected for the cell's charge, and a point charge's Sommerfeld factor at HSE06's harmonic mean mass. That analysis is by our own code. There is no spin–orbit coupling, dispersion term, vibrational entropy or narrowing of the gap by vibrations.", "lab_check": {"result": "This kind missed most of the marks that were set before it was compared with measurements. Only its levels passed. The figures are HSE06's, mostly for Si, Ge and GaN, and no gate oxide or silicon nitride was checked.", "levels": "Passed in HSE06 and DD-r²SCAN, and missed in the other two. 55 of 57 were found, and missed by 0.13 eV on average (10% of the gap), and by up to 0.67. DD-r²SCAN's missed by 0.13, HISS's by 0.18 and r²SCAN's by 0.28. Differences within a host missed by 0.14 eV, which is 90% of their mean size, though those over 0.2 eV had the right sign in 93% of pairs. The only three in oxides (Ga₂O₃ and ZnO) were all about 0.4 eV too shallow (34 to 71% of their depth). HSE06's gaps of GaN and AlN are 8% too narrow, and the other hybrids' 5 to 16% too wide. Oxides' gaps may be further off.", "relaxation_energies": "Missed. 20 were too large by 0.17 eV on average (53% of the measured mean), as an offset and not a factor, and the other hybrids' were larger still. In GaN about 0.07 eV of that comes from how the measured ones are defined. Changes within a host were good to 28%, and those over 0.1 eV had the right sign in 96% of pairs. Ten phonon energies were 37% too low, largely as they leave out the ions beyond the cell.", "light": "Missed. All 16 energies were too low, by 0.45 eV on average (17%; DD-r²SCAN's missed by 12% and HISS's by 11%) and by up to 1.3 in ZnO, though changes over 0.2 eV within a host all had the right sign. Ten widths in GaN were within 11% on average, but their order was unreliable.", "cross_sections": "Missed badly. 30 of 44 got a value. The 16 that release under three times their relaxation energy were off by a median factor of 10, and by up to 10⁵. The other 14 were off by a median factor of about 6,000, and by up to 10¹⁰ or more, nearly all too low, as were all 7 at attractive centres.", "barriers": "Missed. The cross-sections' own had a value for only 11, which missed by 0.02 eV on average, or as much as their size. Of the 16 classical barriers on the curves, 8 were under 0.1 eV, and the rest were 0.12 to 2.3 eV. So a high barrier or a small cross-section here doesn't show that the real capture is slow."}, "known_error": "A random sample, of 69 levels of 25 defects, was repeated in HSE06 in a cell about twice as large, at one k-point. In gaps over 2 eV the levels moved by 0.3% of the gap on average, the relaxation energies by 1.5% of their mean and the barriers by 5% of theirs. In narrower gaps those were 1.3%, 7% and 27%, the last mostly in a few cases. Cross-sections typically moved under twofold, but at worst by over 10⁵ (in Ge). By the later, fuller set of those repeats, about one in nine distances between the minima, and one in seven Huang–Rhys factors, moved by 10% or more. Searching 26 crossings in all coordinates changed their barriers by about 20% of their mean, and lowered 5 by over 0.1 eV. In a small cell, VASP's HSE06 repeated 172 sums of the two relaxation energies to 0.3% of their mean in the wider gaps, and to 0.5% in the narrower. In one more it ended in another electronic state, and was 55% higher. A barrier that rests on an extended curve is rough. Searching 61 defects again, with three times the random moves, found a lower state at 7 of their 183 stable charges (4%).", "definitions": "Q is the mass-weighted distance along the straight line from the higher charge's minimum (x = 0) to the lower's (x = 1). A charge's relaxation energy is its energy at the other's structure above its own minimum. Its phonon energy is from the cell's curvature along Q about that minimum, and its Huang–Rhys factor counts the phonons in its relaxation. A barrier on the curves is the least classical energy at which the two states meet, with the carrier at its band's edge. Tunnelling or a crossing off the line can make a real activation energy far lower, and a repulsive centre's field adds to it. Marcus's is (released − λ)²/4λ, for the mean relaxation energy λ, where the two are within twofold. A capture is inverted if it releases more than the final charge's relaxation energy. Light's energies are vertical ones, between the level and that band's edge. They're given where they lie in the gap and both charges keep the carrier on the defect, and don't show that it glows. A width is at half height, for a Gaussian. It takes one vibration along the line for all those in the cell, and so is narrower than they would give wherever soft and stiff ones both take part. A cross-section is for direct capture by many phonons alone, into one final structure, and is the coefficient over √(3kT/m), with the density-of-states mass. It leaves out capture through excited or hydrogen-like states, other vibrations, Auger capture and light, so a real one can be far larger. The carrier is taken to be in its band, though many oxides trap holes by themselves. A host's atom between the sites, with an empty site beside it, has sometimes just swung aside by about 1 Å, with its bonds whole. A small v is a vacancy.", "notes_with_values_in_HSE06_unless_they_name_another_method": ["Some of these results are doubtful; see the notes after them."], "band_gap_eV": {"HSE06": 5.71, "DD-r²SCAN": 6.71, "HISS": 6.65, "r²SCAN": 4.44}, "level_above_valence_band_eV": {"HSE06": 0.52, "DD-r²SCAN": 1.06, "HISS": 1.02, "r²SCAN": -0.03}, "distance_between_the_minima_u½Å": {"HSE06": 2.11, "DD-r²SCAN": 2.19, "HISS": 2.25, "r²SCAN": 1.41}, "longest_move_of_an_atom_Å": {"HSE06": 0.21, "DD-r²SCAN": 0.22, "HISS": 0.22, "r²SCAN": 0.12}, "part_of_each_relaxation_energy_from_ions_beyond_the_cell_eV": 0.29, "states": [{"charge": 1, "net_spin_μB": 2, "structure_in_HSE06": "One Mg lies on a 6-fold site of Sc, with 6 O at 1.96 to 2.50 Å.", "relaxation_is_a_rough_one_from_an_extended_curve_in": "HSE06, DD-r²SCAN, HISS and r²SCAN", "relaxation_energy_eV": {"HSE06": 0.95, "DD-r²SCAN": 1.21, "HISS": 1.39, "r²SCAN": 0.42}, "phonon_energy_meV": {"HSE06": 40, "DD-r²SCAN": 43, "HISS": 44, "r²SCAN": 26}, "Huang_Rhys_factor": {"HSE06": 20.0, "DD-r²SCAN": 25.0, "HISS": 28.0, "r²SCAN": 8.5}}, {"charge": 0, "net_spin_μB": 1, "structure_in_HSE06": "One Mg lies on a 6-fold site of Sc, with 6 O at 1.98 to 2.56 Å.", "relaxation_energy_eV": {"HSE06": 1.36, "DD-r²SCAN": 1.49, "HISS": 1.57, "r²SCAN": 0.64}, "phonon_energy_meV": {"HSE06": 48, "DD-r²SCAN": 49, "HISS": 49, "r²SCAN": 48}, "Huang_Rhys_factor": {"HSE06": 26.0, "DD-r²SCAN": 28.0, "HISS": 30.0, "r²SCAN": 11.0}}], "electron_capture": {"reaction": "Mg_Sc(+1) + e⁻ → Mg_Sc(0)", "centre": "attractive", "energy_released_eV": {"HSE06": 5.19, "DD-r²SCAN": 5.65, "HISS": 5.63, "r²SCAN": 4.46}, "barrier_rests_on_an_extended_curve_in": "HSE06, DD-r²SCAN, HISS and r²SCAN", "barrier_on_the_curves_eV": {"HSE06": "over 2.5", "DD-r²SCAN": "over 2.5", "HISS": "over 2.5", "r²SCAN": "over 2.5"}, "Marcus's_barrier_eV": {"HSE06": "over 2.5", "DD-r²SCAN": "over 2.5", "HISS": "over 2.5", "r²SCAN": "over 2.5"}, "emitted_light_eV": {"HSE06": 3.83, "DD-r²SCAN": 4.16, "HISS": 4.06, "r²SCAN": 3.82}, "its_width_at_0_K_eV": {"DD-r²SCAN": 0.66, "HISS": 0.67, "r²SCAN": 0.43}, "no_cross_section": "No usable electron–phonon coupling was obtained."}, "hole_capture": {"reaction": "Mg_Sc(0) + h⁺ → Mg_Sc(+1)", "centre": "neutral", "energy_released_eV": {"HSE06": 0.52, "DD-r²SCAN": 1.06, "HISS": 1.02, "r²SCAN": -0.03}, "barrier_rests_on_an_extended_curve_in": "HSE06, DD-r²SCAN, HISS and r²SCAN", "barrier_on_the_curves_eV": {"HSE06": 0.07, "DD-r²SCAN": 0.01, "HISS": 0.03}, "Marcus's_barrier_eV": {"HSE06": 0.09, "DD-r²SCAN": 0.02, "HISS": 0.04, "r²SCAN": 0.15}, "absorbed_light_that_frees_the_carrier_eV": {"HSE06": 1.88, "DD-r²SCAN": 2.55, "HISS": 2.59, "r²SCAN": 0.62}, "no_cross_section": "No usable electron–phonon coupling was obtained."}, "agreement_between_methods": {"the_level_lies": {"in the gap's lower half": "HSE06, DD-r²SCAN and HISS", "outside the gap": "r²SCAN"}, "the_lower_barrier_on_the_curves_is": {"the hole's": "HSE06, DD-r²SCAN, HISS and r²SCAN"}, "the_electron's_capture_is": {"inverted": "HSE06, DD-r²SCAN, HISS and r²SCAN"}, "the_hole's_capture_is": {"not inverted": "HSE06, DD-r²SCAN, HISS and r²SCAN"}, "range_of_λ_among_the_hybrids_as_percent_of_its_mean": 25}, "atoms_in_HSE06": {"orbital_that_takes_the_carrier": "By Löwdin's projections at x = 0.5 and one k-point, which can make like atoms differ, it has 55% on O6 (mostly p), 11% on O7 (mostly p), 8% on O3 (mostly p), 5% on O1 (mostly p) and 5% on O4 (mostly p), and 4% on the half of the atoms that is furthest from the defect.", "bonds_and_near_distances_that_change_most_Å_from_+1_to_0": ["O6–Mg1 2.501 → 2.136", "O6–Sc2 2.226 → 2.085", "O6–Sc1 2.197 → 2.087", "Sc2–O8 2.054 → 2.154", "O2–Mg1 1.959 → 2.057", "Sc3–O9 2.094 → 2.188"], "columns": "atom | place at x = 0, in Å from the defect's middle | move to x = 1, in Å | moments at x = 0 and 1, in μB | Bader charges likewise", "nearest_atoms": ["Mg1 | 0.00 0.00 0.00 | 0.08 -0.09 -0.11 | 0.01 0.01 | 1.75 1.75", "O1 | 1.11 1.27 -0.99 | -0.01 0.09 0.01 | 0.04 0.00 | -1.47 -1.48", "O2 | -1.11 1.27 0.99 | 0.02 -0.04 -0.03 | 0.04 0.05 | -1.47 -1.45", "O3 | -1.42 -0.92 -1.21 | -0.10 -0.01 -0.02 | 0.08 0.03 | -1.45 -1.46", "O4 | 1.42 -0.92 1.21 | 0.03 0.00 0.09 | 0.08 0.04 | -1.45 -1.45", "O5 | -1.26 -1.46 1.59 | 0.01 -0.01 -0.01 | 0.71 0.73 | -0.95 -0.94", "O6 | 1.26 -1.47 -1.59 | -0.07 0.11 0.17 | 0.71 0.00 | -0.95 -1.47", "Sc1 | 2.54 0.23 -2.15 | -0.08 -0.07 0.04 | 0.00 0.00 | 2.14 2.14", "Sc2 | 2.51 -2.31 0.04 | -0.08 0.04 -0.06 | 0.00 0.00 | 2.15 2.15", "Sc3 | -0.44 -2.33 -2.47 | 0.10 0.05 0.05 | -0.01 0.00 | 2.13 2.15", "O7 | 1.17 -3.20 -3.47 | 0.00 -0.05 -0.06 | 0.11 0.00 | -1.37 -1.43", "O8 | 3.76 -3.24 1.39 | -0.01 0.00 -0.01 | 0.00 0.00 | -1.42 -1.43", "O9 | -1.53 -3.70 -3.62 | 0.01 0.01 0.01 | 0.00 0.00 | -1.43 -1.43"]}, "curves_in_HSE06": {"columns": "x | Q in u½Å | the cell's energy in eV above its own minimum, of Mg_Sc(+1) | of Mg_Sc(0). Brackets mark a point that the curve leaves out, as one charge's electrons are changing their state there or before it, and a dash one that wasn't obtained.", "points": ["-1.65 | -3.47 | 2.606 | –", "-1.22 | -2.58 | 1.406 | –", "-0.81 | -1.71 | 0.609 | –", "-0.42 | -0.88 | 0.156 | (1.284)", "0.00 | 0.00 | 0.000 | (1.072)", "0.25 | 0.53 | 0.052 | 0.625", "0.50 | 1.05 | 0.194 | 0.285", "0.75 | 1.58 | 0.391 | 0.073", "1.00 | 2.11 | (0.537) | 0.000", "1.35 | 2.84 | (0.716) | 0.155", "1.68 | 3.53 | – | 0.626", "1.99 | 4.19 | – | 1.436", "2.29 | 4.81 | – | 2.651"]}, "host_crystal": {"primitive_cell_Å": ["4.9169 4.9169 4.9169", "4.9169 -4.9169 -4.9169", "-4.9169 4.9169 -4.9169"], "supercell_matrix": [[1, 2, 1], [-2, -1, -1], [-1, 0, 1]], "nearest_image_Å": 13.9, "means_over_directions_in_r²SCAN": {"optical_permittivity": 4.26, "static_permittivity": 15.6, "mean_longitudinal_optical_phonon_meV": 87}, "masses_of_one_band_and_valley_in_HSE06": {"electron": {"density_of_states": 1.1, "harmonic_mean": 1.1}, "hole": {"density_of_states": 6.8, "harmonic_mean": 1.6}}}, "notes_on_the_results": {"notes_with_values_in_HSE06_unless_they_name_another_method": ["The search for starts, in HSE06 or r²SCAN, met a state well under its own lowest Mg_Sc(+1), at this charge or another, in which the host had rearranged further or another defect had formed. That state wasn't taken as a start.", "The search for starts, in HSE06 or r²SCAN, met a state well under its own lowest Mg_Sc(0), at this charge or another, in which the host had rearranged further or another defect had formed. That state wasn't taken as a start.", "In HSE06 the carrier changes its orbital on the defect between the minima. The curves keep to one orbital, so barriers beyond that change are less sure.", "In r²SCAN the level lies outside the gap, so one of the two charges would give up its carrier to a band.", "With no defect, this host traps two holes in HSE06 as an O–O bond, and this level is little deeper than that, if at all. "]}, "run_times": ["HSE06 relaxation and search for lower electronic states in our DFT code, 3 runs (160 atoms): 32 to 42 s each on one H100.", "HSE06 in our DFT code: both charges' relaxations, the points of both curves, and the searches for lower electronic states (160 atoms): 242 s on one H100.", "HSE06 relaxation of the perfect supercell, and band edges in the primitive cell, in our DFT code (160 atoms): 14 s on one H100.", "HSE06 electron–phonon couplings with the band edges in our DFT code (160 atoms): 125 s on one H100.", "DD-r²SCAN in our DFT code: both charges' relaxations, the points of both curves, and the searches for lower electronic states (160 atoms): 336 s on one H100.", "DD-r²SCAN relaxation of the perfect supercell, and band edges in the primitive cell, in our DFT code (160 atoms): 17 s on one H100.", "HISS in our DFT code: both charges' relaxations, the points of both curves, and the searches for lower electronic states (160 atoms): 321 s on one H100.", "HISS relaxation of the perfect supercell, and band edges in the primitive cell, in our DFT code (160 atoms): 27 s on one H100.", "r²SCAN in our DFT code: both charges' relaxations, the points of both curves, and the searches for lower electronic states (160 atoms): 1,453 s on 32 vCPUs (AMD EPYC 9755).", "r²SCAN relaxation of the perfect supercell, and band edges in the primitive cell, in our DFT code (160 atoms): 42 s on 32 vCPUs (AMD EPYC)."]}